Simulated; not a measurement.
{"material": "amorphous Zr₈₇Y₁₃ oxide", "nominal_atomic_percent": {"O": 65.93, "Y": 4.43, "Zr": 29.64}, "how_its_cells_were_made": "The learned potential PET-MAD-S 1.6 cooled 6 melts of about 99 atoms (starting temperature 3600 to 4400 K) at 80 to 830 K/ps, with its pressure corrected to DFT's, to 45% of their starting temperature, and then to 300 K in a few ps. VASP, in r²SCAN+rVV10 without spin, then relaxed each glass's atoms and volume at 0 K. Springs kept the hot anions from pairing. So fast a quench leaves more disorder than a real glass has, and the composition may really crystallise or unmix.", "cell": "Number 5 of 6. One cell's values scatter about the glass's.", "atoms_in_the_cell": {"O": 66, "Y": 4, "Zr": 30}, "structure": {"method": "A learned potential's quench, last relaxed in r²SCAN+rVV10 by our DFT code.", "cubic_cell_side_angstrom": 10.717, "positions_angstrom": {"O": [[5.43, 3.82, 0.58], [1.37, 8.28, 3.11], [0.81, 7.34, 8.12], [0.4, 6.14, 5.35], [3.38, 3.67, 5.75], [1.27, 2.16, 5.61], [6.22, 6.47, 3.72], [8.17, 9.16, 1.91], [1.08, 10.42, 1.29], [5.93, 1.39, 0.38], [4.52, 8.69, 2.93], [9.28, 6.64, 9.64], [7.96, 2.59, 7.98], [1.73, 4.97, 7.42], [0.16, 6.19, 1.64], [5.32, 6.66, 1.09], [10.32, 10.13, 4.23], [3.87, 10.05, 0.54], [9.37, 8.05, 6.5], [10.61, 0.63, 9.3], [10.02, 8.96, 0.22], [4.0, 6.11, 9.3], [6.92, 9.04, 4.28], [8.43, 1.45, 10.43], [1.2, 1.73, 3.2], [6.14, 4.05, 6.1], [5.56, 1.54, 8.57], [3.85, 0.77, 2.82], [2.57, 10.21, 4.6], [3.62, 3.25, 3.3], [6.57, 0.85, 2.81], [8.39, 5.45, 4.88], [5.55, 4.11, 8.68], [3.52, 6.13, 3.84], [3.01, 8.38, 8.87], [3.23, 2.87, 8.8], [1.21, 9.96, 7.2], [6.07, 3.82, 3.1], [7.77, 4.42, 10.56], [5.17, 1.67, 5.19], [9.48, 7.57, 3.61], [4.93, 9.8, 8.87], [4.49, 6.03, 6.5], [6.42, 7.47, 9.1], [9.34, 0.61, 2.08], [10.02, 3.54, 4.48], [8.14, 1.8, 4.94], [3.3, 1.16, 6.8], [10.23, 3.96, 6.87], [6.28, 9.12, 0.51], [2.75, 7.86, 0.89], [1.3, 4.69, 3.36], [7.54, 10.62, 6.74], [3.35, 2.32, 0.69], [0.22, 3.06, 0.87], [2.83, 8.07, 6.22], [8.1, 5.39, 7.46], [2.46, 0.23, 9.1], [7.85, 6.8, 1.25], [6.51, 7.56, 6.5], [5.1, 9.76, 6.21], [8.73, 4.58, 2.17], [10.7, 4.54, 9.42], [10.03, 1.14, 6.68], [2.61, 4.92, 0.94], [8.01, 9.75, 9.12]], "Y": [[0.99, 9.18, 9.44], [0.65, 8.52, 5.53], [1.29, 1.64, 7.79], [4.69, 7.87, 5.0]], "Zr": [[6.65, 0.36, 4.92], [10.25, 1.42, 4.61], [10.22, 5.77, 7.92], [7.46, 0.21, 1.16], [3.03, 1.42, 4.66], [2.76, 6.64, 7.71], [3.81, 4.27, 10.15], [8.12, 7.46, 5.17], [4.1, 0.87, 9.96], [6.89, 2.81, 9.73], [10.21, 9.19, 2.4], [9.72, 5.11, 0.29], [8.21, 8.12, 10.46], [10.5, 1.16, 0.57], [6.41, 8.07, 2.39], [6.48, 9.21, 7.77], [4.49, 8.14, 10.44], [3.26, 9.87, 7.28], [1.92, 3.2, 2.05], [2.86, 9.75, 2.36], [4.78, 4.67, 4.51], [2.2, 6.5, 2.27], [6.18, 5.86, 7.76], [5.08, 2.24, 2.17], [1.2, 4.29, 5.58], [9.97, 5.46, 3.48], [8.8, 0.76, 8.16], [8.38, 3.72, 5.99], [6.74, 5.12, 1.61], [4.72, 2.76, 7.13]]}}, "density": {"method": "The volume that VASP's r²SCAN+rVV10 gave after the learned potential's quench.", "known_error": "It was 4% from the measured density (root mean square) in 45 oxide glasses and dense films.", "g_per_cm3": 5.6}, "thermal_conductivity": {"method": "Calculated by the harmonic theory of Allen and Feldman, in r²SCAN+rVV10 without spin, by our plane-wave PAW DFT code. That relaxed the cell's atoms again at its volume, to 0.003 eV/Å, and found its force constants by perturbation theory, at 500 eV and Γ. They were interpolated to 4×4×4 wavevectors, with the long-ranged forces of the Born charges. A mode's diffusivity sums its couplings to the others by the heat flux, and we gave that sum's delta function a Gaussian's standard deviation of 1.1 meV, which is four spacings of the lower half of the modes. The modes have Bose–Einstein statistics, and the structure is frozen at every temperature. Anharmonicity, the long free paths of sound waves, any electrons' heat and a film's interfaces are left out.", "known_error": "It usually reads low, and it failed its check on films. For about 55 bulk oxide glasses at room temperature, it gave a median 0.8 of the measured value, and 0.65 to 1.1 for eight in ten. About a quarter of those were measured as diffusivities, which we multiplied by our own heat capacities. For 19 oxide and nitride films the median was 0.8 too, but that range was 0.5 to 1.6, and it predicted the changes between one laboratory's films no better than assuming none. In–Zn and In–Ga–Zn oxides read 0.45 to 0.75, and no oxide of Hf or Zr could be checked. Other temperatures are nearly unchecked, and the cold values can be much lower still, as Si₃N₄'s was at 100 K.", "at_300_k_w_per_m_k": 1.04, "along_x_y_and_z_at_300_k_w_per_m_k": [1.04, 1.02, 1.06], "by_temperature_w_per_m_k": {"100 K": 0.494, "150 K": 0.71, "200 K": 0.862, "250 K": 0.966, "300 K": 1.04, "400 K": 1.13, "500 K": 1.17, "600 K": 1.2}}, "dielectric_response": {"method": "Perturbation theory in r²SCAN+rVV10 by our DFT code, on a shifted 2×2×2 mesh, with the ions' part from the harmonic modes at Γ. One soft mode can dominate that part in a cell.", "known_error": "These weren't themselves checked against measurements. In 356 oxide cells both constants were a median 2% above those of a method in VASP, whose static constant erred by about 25% against measured oxides. That one was 1.6 to 1.8 times too high for five of nine films with much La or Zr, and only 0.4 to 0.6 of the four highest measured constants, those of Nb₂O₅, SrTa₂O₆, LaLuO₃ and a bismuth borate.", "electronic_dielectric_constant": 4.74, "static_dielectric_constant": 23.7, "mean_born_charges_e": {"O": -2.58, "Y": 3.99, "Zr": 5.14}}, "notes_on_the_results": {"remarks": ["1 of the 6 melts showed Bragg peaks at first, and ended amorphous only when cooled again, faster."]}, "run_times": ["r²SCAN+rVV10 relaxation, perturbation theory with a field and Allen–Feldman sums in our DFT code (100 atoms): 624 s on 16 vCPUs (AMD EPYC)."]}